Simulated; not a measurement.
{"formula": "RuSi", "space_group": "P2_13", "property": "electronic permittivity and Born charges", "method": {"name": "HSE06 perturbation theory, with the ions held, on the structure from r²SCAN", "program": "dft", "known_error": "In our tests of HSE06 on 19 crystals without moments, the electronic permittivity was typically 2% from the measured one, and at worst 35% too low."}, "notes": ["The indices and the reflectance, at normal incidence, hold well below the gap and above the vibrations, and the polarisability is by Clausius and Mossotti's relation.", "Tensors have x along a and y in the plane of a and b, and a Born tensor is that of the atom at its site's listed position, with a row for each direction of the field.", "The structure's stability wasn't tested in HSE06.", "The remaining notes are on the crystal's structure and ground state.", "In an intermetallic compound, boride, carbide or silicide of a transition metal, the gap in r²SCAN can be too wide as well as too narrow."], "caution": "Some of these results are doubtful; see the notes after them.", "values": {"electronic_permittivity": 19.8, "refractive_index": 4.46, "principal_refractive_indices": [4.455, 4.455, 4.455], "birefringence": 0.0, "reflectance_below_the_gap": 0.401, "electronic_polarisability_Å3_per_formula_unit": 5.36, "electronic_permittivity_tensor": [[19.8, 0, 0], [0, 19.8, 0], [0, 0, 19.8]], "born_charges_e": [{"site": "Ru", "mean": -4.39, "tensor": [[-4.39, 0.72, 0.41], [0.41, -4.39, 0.72], [0.72, 0.41, -4.39]]}, {"site": "Si", "mean": 4.39, "tensor": [[4.39, 0.28, 0.44], [0.44, 4.39, 0.28], [0.28, 0.44, 4.39]]}]}, "structure": {"cell": {"a": 4.705}, "sites": [["Ru", "4a", 0.1205, 0.1205, 0.1205], ["Si", "4a", 0.4123, 0.4123, 0.4123]], "relaxed_in": "r²SCAN", "starting_structure": "a calculated one from the Materials Project"}, "ground_state": {"method": "r²SCAN", "program": "dft", "energy_above_hull_meV_per_atom": 0, "magnetic_order": "none"}, "notes_on_the_results": {"notes": ["Where the gap without exact exchange is narrow or closed, as it is here, HSE06's electronic permittivity can be far off."]}, "run_times": {"this_property": ["HSE06 single point (8 atoms, 5×5×5 k-mesh): 12 s on 16 vCPUs (AMD EPYC).", "HSE06 DFPT permittivity and Born charges with their ground state (8 atoms, 5×5×5 k-mesh, 6×6×6 k-mesh for the field's response in a reduced basis, 3×3×3 k-mesh for the exact exchange in that response): 2.8 min on 16 vCPUs (AMD EPYC).", "Together these used 49 vCPU-minutes."]}}